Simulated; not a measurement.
{"series": "Crystals in Cmcm with 4 Ga, 2 Ni and 2 X in the primitive cell: Hall coefficients", "what_changes": "the element X, and at times its site or the structure's type", "about": "These values are gathered from the members' own records, and the series may have further members that aren't given here. A pair of members is compared in the methods that have both. The methods disagree on it if two put it in opposite orders, each by more than any stated margin, and it's otherwise too close to tell if one is within that margin. Signs are counted likewise. A percentage is null where the mean size is within the margin. Agreement between methods doesn't show that they're right.", "quantities": [{"quantity": "the mean weak-field Hall coefficient at 295 K, for equal mean free paths, in 1e-10 m³/C", "methods_and_checks": ["Plane-wave PAW DFT, on perfect crystals at zero pressure, some of which may really be disordered, or stable only at another pressure or temperature. The main method is r²SCAN. Every method takes the main one's 0 K lattice. The transport is semiclassical, and the scattering isn't calculated: all states are assumed to have equal paths. The mean is a third of the Hall tensor's trace, and is negative for electrons. Our Hall coefficients missed their lab check, which was fixed beforehand for equal paths. In 15 nonmagnetic compounds at room temperature, two of them silicides and none an aluminide, the main method's differed from the measured ones by a median 59%, with one sign wrong, and 5 of 14 elements' signs were wrong too. For equal times the compounds' differed by 57%, with no sign wrong. With the phonons' own scattering they differed by 39%, with no sign wrong, in the 14 that gave a value. Most of the measurements are of films or were read off figures, and three doubtful ones were left out. Other studies of three of our worst misses, which we looked for only afterwards, differ from those used by up to tenfold and lie nearer to ours, so these figures may overstate our errors up to twofold."], "members": [{"member": "CaNiGa2 (Cmcm)", "note": "In HSE06 the program warned of a possible lower state, with a gap or unpaired spins, though true metals can get that warning too. None was searched for. In r²SCAN its bands' parts of the mean Hall coefficient for equal paths nearly cancel, so unequal scattering could change even its sign.", "r²SCAN": 0.445, "PBEsol": 0.53, "LAK": 0.4, "HSE06": 0.461, "r²SCAN with spin–orbit coupling": 0.454}, {"member": "ScNiGa2 (Cmcm)", "note": "In HSE06 the program warned of a possible lower state, with a gap or unpaired spins, though true metals can get that warning too. None was searched for.", "r²SCAN": 3.44, "PBEsol": 3.46, "LAK": 3.37, "HSE06": 3.63, "r²SCAN with spin–orbit coupling": 3.33}, {"member": "YNiGa2 (Cmcm)", "note": "In HSE06 the program warned of a possible lower state, with a gap or unpaired spins, though true metals can get that warning too. None was searched for. In r²SCAN its ρλ differs 2.1-fold between directions, so a polycrystal's Hall coefficient can lie far from this mean.", "r²SCAN": 2.44, "PBEsol": 2.46, "LAK": 2.44, "HSE06": 2.99, "r²SCAN with spin–orbit coupling": 2.39}, {"member": "LuNiGa2 (Cmcm)", "note": "In HSE06 the program warned of a possible lower state, with a gap or unpaired spins, though true metals can get that warning too. None was searched for.", "r²SCAN": 3.82, "PBEsol": 3.78, "LAK": 3.69, "HSE06": 4.05, "r²SCAN with spin–orbit coupling": 3.77}], "agreement": {"margin": 0.05, "all methods": {"on_each_member's_sign": {"agree": 4, "disagree": 0}, "on_each_pair's_order": {"agree": 6, "disagree": 0}}, "PBEsol against r²SCAN": {"on_each_member's_sign": {"agree": 4, "disagree": 0}, "on_each_pair's_order": {"agree": 6, "disagree": 0}, "mean_difference": 0.0213, "mean_absolute_difference_as_percent_of_the_mean_size": 1.6, "mean_absolute_difference_in_changes_between_members_as_percent_of_their_mean_size": 3.4}, "LAK against r²SCAN": {"on_each_member's_sign": {"agree": 4, "disagree": 0}, "on_each_pair's_order": {"agree": 6, "disagree": 0}, "mean_difference": -0.0612, "mean_absolute_difference_as_percent_of_the_mean_size": 2.4, "mean_absolute_difference_in_changes_between_members_as_percent_of_their_mean_size": 3.7}, "HSE06 against r²SCAN": {"on_each_member's_sign": {"agree": 4, "disagree": 0}, "on_each_pair's_order": {"agree": 6, "disagree": 0}, "mean_difference": 0.247, "mean_absolute_difference_as_percent_of_the_mean_size": 9.7, "mean_absolute_difference_in_changes_between_members_as_percent_of_their_mean_size": 14.8}, "r²SCAN with spin–orbit coupling against r²SCAN": {"on_each_member's_sign": {"agree": 4, "disagree": 0}, "on_each_pair's_order": {"agree": 6, "disagree": 0}, "mean_difference": -0.0502, "mean_absolute_difference_as_percent_of_the_mean_size": 2.2, "mean_absolute_difference_in_changes_between_members_as_percent_of_their_mean_size": 3.2}}}, {"quantity": "the mean weak-field Hall coefficient at 295 K, for equal relaxation times, in 1e-10 m³/C", "methods_and_checks": ["Plane-wave PAW DFT, on perfect crystals at zero pressure, some of which may really be disordered, or stable only at another pressure or temperature. The main method is r²SCAN. Every method takes the main one's 0 K lattice. The transport is semiclassical, and the scattering isn't calculated: all states are assumed to have equal times. The mean is a third of the Hall tensor's trace, and is negative for electrons. Our Hall coefficients missed their lab check, which was fixed beforehand for equal paths. In 15 nonmagnetic compounds at room temperature, two of them silicides and none an aluminide, the main method's differed from the measured ones by a median 59%, with one sign wrong, and 5 of 14 elements' signs were wrong too. For equal times the compounds' differed by 57%, with no sign wrong. With the phonons' own scattering they differed by 39%, with no sign wrong, in the 14 that gave a value. Most of the measurements are of films or were read off figures, and three doubtful ones were left out. Other studies of three of our worst misses, which we looked for only afterwards, differ from those used by up to tenfold and lie nearer to ours, so these figures may overstate our errors up to twofold."], "members": [{"member": "CaNiGa2 (Cmcm)", "note": "In HSE06 the program warned of a possible lower state, with a gap or unpaired spins, though true metals can get that warning too. None was searched for. In r²SCAN its bands' parts of the mean Hall coefficient for equal paths nearly cancel, so unequal scattering could change even its sign.", "r²SCAN": 0.891, "PBEsol": 0.821, "LAK": 0.791, "HSE06": 0.968, "r²SCAN with spin–orbit coupling": 0.946}, {"member": "ScNiGa2 (Cmcm)", "note": "In HSE06 the program warned of a possible lower state, with a gap or unpaired spins, though true metals can get that warning too. None was searched for.", "r²SCAN": 2.97, "PBEsol": 2.84, "LAK": 2.85, "HSE06": 2.93, "r²SCAN with spin–orbit coupling": 2.92}, {"member": "YNiGa2 (Cmcm)", "note": "In HSE06 the program warned of a possible lower state, with a gap or unpaired spins, though true metals can get that warning too. None was searched for. In r²SCAN its ρλ differs 2.1-fold between directions, so a polycrystal's Hall coefficient can lie far from this mean.", "r²SCAN": 2.46, "PBEsol": 2.38, "LAK": 2.52, "HSE06": 2.76, "r²SCAN with spin–orbit coupling": 2.5}, {"member": "LuNiGa2 (Cmcm)", "note": "In HSE06 the program warned of a possible lower state, with a gap or unpaired spins, though true metals can get that warning too. None was searched for.", "r²SCAN": 3.4, "PBEsol": 3.23, "LAK": 3.31, "HSE06": 3.67, "r²SCAN with spin–orbit coupling": 3.38}], "agreement": {"margin": 0.05, "all methods": {"on_each_member's_sign": {"agree": 4, "disagree": 0}, "on_each_pair's_order": {"agree": 6, "disagree": 0}}, "PBEsol against r²SCAN": {"on_each_member's_sign": {"agree": 4, "disagree": 0}, "on_each_pair's_order": {"agree": 6, "disagree": 0}, "mean_difference": -0.113, "mean_absolute_difference_as_percent_of_the_mean_size": 4.6, "mean_absolute_difference_in_changes_between_members_as_percent_of_their_mean_size": 4.4}, "LAK against r²SCAN": {"on_each_member's_sign": {"agree": 4, "disagree": 0}, "on_each_pair's_order": {"agree": 6, "disagree": 0}, "mean_difference": -0.0625, "mean_absolute_difference_as_percent_of_the_mean_size": 3.8, "mean_absolute_difference_in_changes_between_members_as_percent_of_their_mean_size": 6.8}, "HSE06 against r²SCAN": {"on_each_member's_sign": {"agree": 4, "disagree": 0}, "on_each_pair's_order": {"agree": 6, "disagree": 0}, "mean_difference": 0.152, "mean_absolute_difference_as_percent_of_the_mean_size": 7.1, "mean_absolute_difference_in_changes_between_members_as_percent_of_their_mean_size": 15.1}, "r²SCAN with spin–orbit coupling against r²SCAN": {"on_each_member's_sign": {"agree": 4, "disagree": 0}, "on_each_pair's_order": {"agree": 6, "disagree": 0}, "mean_difference": 0.00625, "mean_absolute_difference_as_percent_of_the_mean_size": 1.7, "mean_absolute_difference_in_changes_between_members_as_percent_of_their_mean_size": 4.7}}}, {"quantity": "the transverse magnetoresistance at 295 K, in 10 T and for a path of 10 nm, in %", "methods_and_checks": ["Plane-wave PAW DFT, on perfect crystals at zero pressure, some of which may really be disordered, or stable only at another pressure or temperature. The main method is r²SCAN. Every method takes the main one's 0 K lattice. The transport is semiclassical, and the scattering isn't calculated: all states are assumed to have equal paths. It's a mean over three axes at right angles, and has no lab check."], "members": [{"member": "CaNiGa2 (Cmcm)", "note": "In HSE06 the program warned of a possible lower state, with a gap or unpaired spins, though true metals can get that warning too. None was searched for.", "r²SCAN": 1.9, "PBEsol": 2.0, "LAK": 1.9, "HSE06": 2.0, "r²SCAN with spin–orbit coupling": 2.5}, {"member": "ScNiGa2 (Cmcm)", "note": "In HSE06 the program warned of a possible lower state, with a gap or unpaired spins, though true metals can get that warning too. None was searched for.", "r²SCAN": 1.2, "PBEsol": 1.1, "LAK": 1.1, "HSE06": 1.2, "r²SCAN with spin–orbit coupling": 1.4}, {"member": "YNiGa2 (Cmcm)", "note": "In HSE06 the program warned of a possible lower state, with a gap or unpaired spins, though true metals can get that warning too. None was searched for.", "r²SCAN": 0.99, "PBEsol": 0.98, "LAK": 0.98, "HSE06": 1.3, "r²SCAN with spin–orbit coupling": 1.3}, {"member": "LuNiGa2 (Cmcm)", "note": "In HSE06 the program warned of a possible lower state, with a gap or unpaired spins, though true metals can get that warning too. None was searched for.", "r²SCAN": 1.4, "PBEsol": 1.4, "LAK": 1.4, "HSE06": 1.5, "r²SCAN with spin–orbit coupling": 1.4}], "agreement": {"margin": 0.01, "all methods": {"on_each_member's_sign": {"agree": 4, "disagree": 0}, "on_each_pair's_order": {"agree": 4, "disagree": 1, "too_close_to_tell": 1}}, "PBEsol against r²SCAN": {"on_each_member's_sign": {"agree": 4, "disagree": 0}, "on_each_pair's_order": {"agree": 6, "disagree": 0}, "mean_difference": -0.0025, "mean_absolute_difference_as_percent_of_the_mean_size": 3.8, "mean_absolute_difference_in_changes_between_members_as_percent_of_their_mean_size": 20.8}, "LAK against r²SCAN": {"on_each_member's_sign": {"agree": 4, "disagree": 0}, "on_each_pair's_order": {"agree": 6, "disagree": 0}, "mean_difference": -0.0275, "mean_absolute_difference_as_percent_of_the_mean_size": 2.0, "mean_absolute_difference_in_changes_between_members_as_percent_of_their_mean_size": 10.6}, "HSE06 against r²SCAN": {"on_each_member's_sign": {"agree": 4, "disagree": 0}, "on_each_pair's_order": {"agree": 5, "disagree": 1}, "mean_difference": 0.128, "mean_absolute_difference_as_percent_of_the_mean_size": 9.3, "mean_absolute_difference_in_changes_between_members_as_percent_of_their_mean_size": 31.7}, "r²SCAN with spin–orbit coupling against r²SCAN": {"on_each_member's_sign": {"agree": 4, "disagree": 0}, "on_each_pair's_order": {"agree": 5, "disagree": 0, "too_close_to_tell": 1}, "mean_difference": 0.278, "mean_absolute_difference_as_percent_of_the_mean_size": 20.2, "mean_absolute_difference_in_changes_between_members_as_percent_of_their_mean_size": 65.2}}}]}